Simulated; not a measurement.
{"series": "insertion in a surface bond, as the face changes (reaction: SiH₂(g) + Cl* → SiH₂Cl*; crystal: Ge; cover of the other sites: Cl; at a surface Ge atom)", "what_changes": "the face", "about": "These values are gathered from the members' own records, and the series may have further members that aren't given here. A pair of members is compared in the methods that have both. The methods disagree on it if two put it in opposite orders, each by more than any stated margin, and it's otherwise too close to tell if one is within that margin. Signs are counted likewise. A percentage is null where the mean size is within the margin. Agreement between methods doesn't show that they're right.", "quantities": [{"quantity": "the adsorption energy, in eV", "methods_and_checks": [{"for": ["(001)-2×1"], "about": "Plane-wave PAW DFT on slabs in the DFT code, with no zero-point terms. A learned potential proposed the structures, r²SCAN+rVV10 converged them, and any other method is a single point on those. This sort of step hasn't been checked against measurements. Where 17 of our saddles' energies from the gas were set against experiments, mostly for small molecules on silicon and metals, r²SCAN+rVV10 was off by 0.38 eV on average (70% of their mean size), and too low in 16. On the same structures the error was 0.30 eV (55%) in rev-vdW-DF2, 0.28 eV (51%) in RPBE. RPBE has no dispersion term, so can put a state that dispersion binds, as it does a large adsorbed molecule, far too high. The methods' agreement is therefore also counted without it. A value “on a cluster” is a hybrid's on the slab, corrected to the named method on a cluster that is cut from it, and so isn't independent of that hybrid's."}, {"for": ["(110)", "(111)"], "about": "Plane-wave PAW DFT on slabs in the DFT code, with no zero-point terms. A learned potential proposed the structures, r²SCAN+rVV10 converged them, and any other method is a single point on those. This sort of step hasn't been checked against measurements. Where 17 of our saddles' energies from the gas were set against experiments, mostly for small molecules on silicon and metals, r²SCAN+rVV10 was off by 0.38 eV on average (70% of their mean size), and too low in 16. On the same structures the error was 0.30 eV (55%) in rev-vdW-DF2, 0.28 eV (51%) in RPBE. RPBE has no dispersion term, so can put a state that dispersion binds, as it does a large adsorbed molecule, far too high. The methods' agreement is therefore also counted without it."}], "members": [{"member": "(001)-2×1", "note": "Its own record lists a doubt. Its barrier is out of a deeper well, in which a bond has already changed.", "r²SCAN+rVV10": -1.27, "HSE06-D3(BJ)": -1.31, "rev-vdW-DF2": -1.25, "RPBE": -0.49, "ωB97M-V on a cluster": -0.93}, {"member": "(110)", "note": "Its own record lists a doubt.", "r²SCAN+rVV10": -0.53, "HSE06-D3(BJ)": -0.51, "rev-vdW-DF2": -0.61, "RPBE": -0.07}, {"member": "(111)", "note": "Its own record lists a doubt. Its barrier is out of a deeper well, in which a bond has already changed.", "r²SCAN+rVV10": -0.42, "HSE06-D3(BJ)": -0.45, "rev-vdW-DF2": -0.45, "RPBE": -0.03}], "agreement": {"margin": 0.03, "all methods but RPBE and ωB97M-V on a cluster": {"on_each_member's_sign": {"agree": 3, "disagree": 0}, "on_each_pair's_order": {"agree": 3, "disagree": 0}}, "all methods": {"on_each_member's_sign": {"agree": 2, "disagree": 0, "too_close_to_tell": 1}, "on_each_pair's_order": {"agree": 3, "disagree": 0}}, "HSE06-D3(BJ) against r²SCAN+rVV10": {"on_each_member's_sign": {"agree": 3, "disagree": 0}, "on_each_pair's_order": {"agree": 3, "disagree": 0}, "mean_difference": -0.0167, "mean_absolute_difference_as_percent_of_the_mean_size": 4.1, "mean_absolute_difference_in_changes_between_members_as_percent_of_their_mean_size": 7.1}, "rev-vdW-DF2 against r²SCAN+rVV10": {"on_each_member's_sign": {"agree": 3, "disagree": 0}, "on_each_pair's_order": {"agree": 3, "disagree": 0}, "mean_difference": -0.03, "mean_absolute_difference_as_percent_of_the_mean_size": 5.9, "mean_absolute_difference_in_changes_between_members_as_percent_of_their_mean_size": 11.8}, "RPBE against r²SCAN+rVV10": {"on_each_member's_sign": {"agree": 2, "disagree": 0, "too_close_to_tell": 1}, "on_each_pair's_order": {"agree": 3, "disagree": 0}, "mean_difference": 0.543, "mean_absolute_difference_as_percent_of_the_mean_size": 73.4, "mean_absolute_difference_in_changes_between_members_as_percent_of_their_mean_size": 45.9}}}, {"quantity": "the reaction energy, in eV", "methods_and_checks": [{"for": ["(001)-2×1"], "about": "Plane-wave PAW DFT on slabs in the DFT code, with no zero-point terms. A learned potential proposed the structures, r²SCAN+rVV10 converged them, and any other method is a single point on those. This sort of step hasn't been checked against measurements. Where 17 of our saddles' energies from the gas were set against experiments, mostly for small molecules on silicon and metals, r²SCAN+rVV10 was off by 0.38 eV on average (70% of their mean size), and too low in 16. On the same structures the error was 0.30 eV (55%) in rev-vdW-DF2, 0.28 eV (51%) in RPBE. RPBE has no dispersion term, so can put a state that dispersion binds, as it does a large adsorbed molecule, far too high. The methods' agreement is therefore also counted without it. A value “on a cluster” is a hybrid's on the slab, corrected to the named method on a cluster that is cut from it, and so isn't independent of that hybrid's."}, {"for": ["(110)"], "about": "Plane-wave PAW DFT on slabs in the DFT code, with no zero-point terms. A learned potential proposed the structures, r²SCAN+rVV10 converged them, and any other method is a single point on those. This sort of step hasn't been checked against measurements. Where 17 of our saddles' energies from the gas were set against experiments, mostly for small molecules on silicon and metals, r²SCAN+rVV10 was off by 0.38 eV on average (70% of their mean size), and too low in 16. On the same structures the error was 0.30 eV (55%) in rev-vdW-DF2, 0.28 eV (51%) in RPBE. RPBE has no dispersion term, so can put a state that dispersion binds, as it does a large adsorbed molecule, far too high. The methods' agreement is therefore also counted without it."}], "members": [{"member": "(001)-2×1", "note": "Its own record lists a doubt. Its barrier is out of a deeper well, in which a bond has already changed.", "r²SCAN+rVV10": -3.38, "HSE06-D3(BJ)": -3.4, "rev-vdW-DF2": -3.09, "RPBE": -2.7, "ωB97M-V on a cluster": -3.15}, {"member": "(110)", "note": "Its own record lists a doubt.", "r²SCAN+rVV10": -3.46, "HSE06-D3(BJ)": -3.39, "rev-vdW-DF2": -3.32, "RPBE": -2.76, "ωB97M-V": -3.22}], "agreement": {"margin": 0.03, "all methods but RPBE and ωB97M-V on a cluster": {"on_each_member's_sign": {"agree": 2, "disagree": 0}, "on_each_pair's_order": {"agree": 0, "disagree": 0, "too_close_to_tell": 1}}, "all methods": {"on_each_member's_sign": {"agree": 2, "disagree": 0}, "on_each_pair's_order": {"agree": 0, "disagree": 0, "too_close_to_tell": 1}}, "HSE06-D3(BJ) against r²SCAN+rVV10": {"on_each_member's_sign": {"agree": 2, "disagree": 0}, "on_each_pair's_order": {"agree": 0, "disagree": 0, "too_close_to_tell": 1}, "mean_difference": 0.025, "mean_absolute_difference_as_percent_of_the_mean_size": 1.3, "mean_absolute_difference_in_changes_between_members_as_percent_of_their_mean_size": 112.5}, "rev-vdW-DF2 against r²SCAN+rVV10": {"on_each_member's_sign": {"agree": 2, "disagree": 0}, "on_each_pair's_order": {"agree": 1, "disagree": 0}, "mean_difference": 0.215, "mean_absolute_difference_as_percent_of_the_mean_size": 6.3, "mean_absolute_difference_in_changes_between_members_as_percent_of_their_mean_size": 187.5}, "RPBE against r²SCAN+rVV10": {"on_each_member's_sign": {"agree": 2, "disagree": 0}, "on_each_pair's_order": {"agree": 1, "disagree": 0}, "mean_difference": 0.69, "mean_absolute_difference_as_percent_of_the_mean_size": 20.2, "mean_absolute_difference_in_changes_between_members_as_percent_of_their_mean_size": 25.0}}}]}